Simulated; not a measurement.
{"formula": "Zr2C", "space_group": "P4_2/mnm", "property": "electric field gradients and quadrupole couplings", "method": {"name": "r²SCAN", "program": "dft", "known_error": "In our tests on 74 crystals, 83 quadrupole couplings of various elements lay typically 10% from the measured ones, and within 25% four times in five, though small ones can be far off."}, "notes": ["The gradients are for atoms at rest. Vzz is the tensor's principal value of largest size. A coupling is the size of eQVzz/h, for the isotope's tabulated quadrupole moment Q (Stone, IAEA, INDC(NDS)-0833, 2021)."], "caution": "Some of these results are doubtful; see the notes after them.", "values": {"sites": {"Zr": {"Vzz_1e21_V_per_m2": 14.9, "asymmetry": 0.77, "Vzz_axis": "at right angles to c", "isotope": "91Zr", "quadrupole_coupling_size_MHz": 63.2, "highest_NQR_line_MHz": 17.4}, "C": {"Vzz_1e21_V_per_m2": 0.54, "asymmetry": 0.54}}}, "structure": {"cell": {"a": 5.503, "c": 3.407}, "sites": [["Zr", "4f", 0.2979, 0.2979, 0], ["C", "2a", 0, 0, 0]], "relaxed_in": "r²SCAN", "starting_structure": "a calculated one from the Alexandria database"}, "ground_state": {"method": "r²SCAN", "program": "dft", "energy_above_hull_meV_per_atom": 70, "magnetic_order": "none"}, "notes_on_the_results": {"notes": ["At C, a coarser mesh of k-points may change the gradient by up to a quarter, or by 0.04 × 10²¹ V/m² where it is small.", "The remaining notes are on the crystal's structure and ground state.", "The crystal lies 70 meV per atom above another structure of this formula, one built by analogy with a form of Ti₂C, in space group Fd-3m."]}, "run_times": {"this_property": ["r²SCAN single point with electric field gradients (6 atoms, 3,872 k-points): 7 s on 16 vCPUs (AMD EPYC).", "r²SCAN single point with electric field gradients (6 atoms, 1,664 k-points): 13 s on 4 vCPUs (AMD EPYC).", "Together these used 2.7 vCPU-minutes."]}}